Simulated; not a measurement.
{"formula": "Sc3Au11", "space_group": "Immm", "property": "electric field gradients and quadrupole couplings", "method": {"name": "r²SCAN", "program": "dft", "known_error": "These runs use's own PAW data, which differ from the ground state's."}, "notes": ["The gradients are for atoms at rest. Vzz is the tensor's principal value of largest size. A coupling is the size of eQVzz/h, for the isotope's tabulated quadrupole moment Q (Stone, IAEA, INDC(NDS)-0833, 2021). A site's number counts its element's sites in the structure's order.", "Spin–orbit coupling is left out, which can move the gradients at and beside Au. In our tests it moved some heavy elements' by next to nothing, and Bi's in Bi₂Se₃ by over half."], "caution": "Some of these results are doubtful; see the notes after them.", "structure": {"cell": {"a": 3.54, "b": 11.767, "c": 12.763}, "sites": [["Sc", "2a", 0, 0, 0], ["Sc", "4i", 0, 0, 0.2936], ["Au", "2d", 0.5, 0, 0.5], ["Au", "4h", 0, 0.1841, 0.5], ["Au", "8l", 0, 0.313, 0.1699], ["Au", "8l", 0, 0.3808, 0.3735]], "relaxed_in": "r²SCAN", "starting_structure": "a guess, made by putting other elements into a known structure and scaling its cell"}, "values": {"sites": {"Sc1": {"Vzz_1e21_V_per_m2": -3.34, "asymmetry": 0.97, "isotope": "45Sc", "quadrupole_coupling_size_MHz": 17.7, "highest_NQR_line_MHz": 3.42}, "Sc2": {"Vzz_1e21_V_per_m2": 3.02, "asymmetry": 0.11, "isotope": "45Sc", "quadrupole_coupling_size_MHz": 16.1, "highest_NQR_line_MHz": 3.44}, "Au1": {"Vzz_1e21_V_per_m2": -14.1, "asymmetry": 0.63, "Vzz_axis": "along b", "isotope": "197Au", "quadrupole_coupling_size_MHz": 187, "highest_NQR_line_MHz": 99.4}, "Au2": {"Vzz_1e21_V_per_m2": 4.77, "asymmetry": 0.27, "Vzz_axis": "along a", "isotope": "197Au", "quadrupole_coupling_size_MHz": 63.1, "highest_NQR_line_MHz": 31.9}, "Au3": {"Vzz_1e21_V_per_m2": -11.7, "asymmetry": 0.11, "Vzz_axis": "towards a neighbouring Au", "isotope": "197Au", "quadrupole_coupling_size_MHz": 155, "highest_NQR_line_MHz": 77.6}, "Au4": {"Vzz_1e21_V_per_m2": 30.2, "asymmetry": 0.37, "Vzz_axis": "along a", "isotope": "197Au", "quadrupole_coupling_size_MHz": 400, "highest_NQR_line_MHz": 204}}}, "ground_state": {"method": "r²SCAN", "program": "dft", "energy_above_hull_meV_per_atom": 177, "magnetic_order": "none"}, "notes_on_the_results": {"notes": ["By Löwdin's projections in the DFT code, Au1's d orbitals hold 9.74 electrons, and dxy + dx²−y² − (dxz + dyz)/2 − dz² is −0.01, with z along the axis of Vzz; Au3's d orbitals hold 9.70 electrons, and dxy + dx²−y² − (dxz + dyz)/2 − dz² is 0.00, with z along the axis of Vzz; Au4's d orbitals hold 9.67 electrons, and dxy + dx²−y² − (dxz + dyz)/2 − dz² is −0.01, with z along the axis of Vzz. These counts move charge from anions to cations, so they compare only between sites with like neighbours, and to about 0.03 electron. A positive imbalance makes Vzz more positive, but uneven p orbitals, which aren't counted, often outweigh it.", "The gradient at Au1, Au2, Au3 and Au4 is less sure than the known error says. Those of linear gold(I) were 11 to 38% too small, and those of square-planar gold(III) up to 1.9 mm/s off, most of all where the measured one is near zero.", "At Sc1 and Sc2, a coarser mesh of k-points may change the gradient by up to a quarter, or by 0.04 × 10²¹ V/m² where it is small.", "Where the asymmetry is near 1, Vzz's sign and axis say little.", "The remaining notes are on the crystal's structure and ground state.", "The crystal's relaxation moved far from the starting structure."]}, "run_times": {"this_property": ["r²SCAN single point with electric field gradients (14 atoms, 768 k-points): 2.0 min on 4 vCPUs (Intel Xeon).", "r²SCAN single point with electric field gradients on a coarser k-mesh as a check (14 atoms, 375 k-points): 71 s on 4 vCPUs (Intel Xeon).", "r²SCAN single point (14 atoms, 375 k-points): 31 s on 16 vCPUs (Intel Xeon).", "Together these used 21 vCPU-minutes."]}}